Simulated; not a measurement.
{"fragment": "SiH3", "formula": "SiH3", "covered_by": "Me-amd*, 5 in the cell, or 3.2 a nm²", "abbreviations": {"Me-amd": "N,N'-dimethylacetamidinate, C4H9N2"}, "face": "CoSi(100)", "about": "Part of a network of reactions for the thermal atomic layer deposition of CoSi on itself. The slab was cut from the crystal at rev-vdW-DF2's lattice (a = 4.419 Å), and is 7.5 Å thick, with its lowest 50% of atoms held and Co and Si outermost. In rev-vdW-DF2 it had the lowest surface energy, by only 1 to 3%, of 29 endings of 6 low-index faces that aren't polar, each in its smallest cell, at chemical potentials midway between those of the film's equilibria with its two neighbouring solids. In rev-vdW-DF2's tests of this slab with Cl, CO and an adatom, a finer k-mesh than the energies' moved an energy of adsorption by up to 0.008 eV (0.5%), a wider cell (where the site was the same) by 0.005 eV (0.3%), and more held layers by 0.01 eV (0.7%), where the percentages are of those energies' mean size. The clean slab has no moment in rev-vdW-DF2, but r²SCAN+rVV10 has a magnetic state that is 20 meV an atom lower, which isn't used.", "method": "Plane-wave PAW DFT in our DFT code. rev-vdW-DF2 made the structures and vibrations, from starts that learned potentials proposed, and r²SCAN+rVV10, optB88-vdW and RPBE are single points on those structures. optB88-vdW is close kin to rev-vdW-DF2, so their agreement shows little. RPBE has no dispersion, so it binds large fragments too weakly, to the slab and to each other. A star marks what is adsorbed. Energies are electronic, with no zero-point energy unless they say so. PET-MAD ran with D3 dispersion. The slab is Co64Si64, with its lowest 64 atoms held, in a cell of 1.56 nm² by 25 Å, with a dipole correction. Its k-mesh is 2×2 shifted for structures and 2×2 shifted for energies, which are extrapolated from a Gaussian smearing of 0.2 eV. Each energy had a search for lower electronic states. rev-vdW-DF2's also tested for a magnet, and the other methods have spin only where it found one. In a bond or a structure the slab's atoms are marked (s) and the layer's (l), and z is from the slab's highest atom under the layer alone. Atoms count as bonded within 1.22 times the sum of their covalent radii plus 0.1 Å, and hollows of different stacking aren't told apart. Wavenumbers are with the slab held still, so by the reduced mass the stretch of a bond to one of its atoms is too low, by up to about half where that atom is much the lighter. The layer is held still too, so the stretch of a heavy atom's bond to one of its light atoms can be several times too low. The layer's copies are spectators, and whatever the equation names is added to them. Every structure has that same count, which stay whole on the slab but are arranged anew, and its energy is taken against the layer alone, as its own search arranged it, which needn't be the lowest way. What is added can squeeze the spectators into the rest of a small cell, which can cost more than on a wide face at this coverage. Only a metal atom that is added, bare or in a complex, may bond to spectators, and not if one of its ligands is their like. Any other bond to one counts as another species, and so as another step. Whether such a layer would form, or last at a process's temperature, isn't tested here.", "the_layer_alone_in_rev-vdW-DF2": {"copies_by_their_bonds": {"N to 1 Co; N to 1 Si": 5}}, "known_errors": ["Against 9 binding energies of H, O and small molecules on Ru, Rh and Ir, derived from measurements, the mean absolute error was 0.33 eV (29% of the mean size) in rev-vdW-DF2, 0.49 (43%) in r²SCAN+rVV10, 0.33 (29%) in optB88-vdW and 0.29 (25%) in RPBE. In rev-vdW-DF2, all of them were too strong. RPBE's error is mostly that of NH₃ and two alkanes, which it binds too weakly or not at all. In rev-vdW-DF2, 7 differences between them of over 0.2 eV (0.61 on average) were 25% off, and 100% had the right sign. So rev-vdW-DF2 missed our pass mark (0.2 eV and 25%, with differences under 50% off and 85% right in sign). Trends between faces are barely tested. No measured case had a halogen, a precursor or a large ligand, or was on Mo or a compound.", "That check is of clean faces. Among spectators only two values were checked, water's binding among O on Ru and CO's barrier to burning among O on Rh (with 0.44 of a layer, against the measured 0.5), and the mean absolute error was 0.18 eV (20% of the mean size) in rev-vdW-DF2, 0.33 (37%) in r²SCAN+rVV10, 0.18 (21%) in optB88-vdW and 0.27 (30%) in RPBE. These are too few for a pass.", "A lower arrangement may exist. A fragment that is no step's reactant has seldom had such a start.", "Of 161 random states and tops on covered faces, a search twice as long from another seed found one lower by over 0.1 eV for 29 (18%), by 1.12 eV at most, and only a higher one for 25. It found one for 1 of the 2 that had none.", "In 14 random cases with no spin in the narrower cells, VASP's r²SCAN+rVV10 gave the saddles' heights over their two ends within 0.008 eV of this program's on average (1.0% of their mean size), and 0.04 eV at worst."], "search": "The learned potential PET-MAD relaxed 72 starts, and then 32 changes to the lowest. Some were set aside, as it bonded to a spectator (3 starts); it broke up (1 start); a spectator rose out of contact with the slab (1 start). Another learned potential relaxed the lowest again. DFT relaxed 4 of the proposed structures.", "reaction": "SiH4(g) → SiH3* + 0.5 H2(g)", "its_energy_eV": {"covered": {"rev-vdW-DF2": -0.78, "r²SCAN+rVV10": -0.94, "optB88-vdW": -0.8, "RPBE": 0.19, "range": "1.13 eV, 167% of their mean size (0.16 eV without RPBE)", "signs": "differ, but only by RPBE's"}, "clean": {"rev-vdW-DF2": -1.21, "r²SCAN+rVV10": -1.45, "optB88-vdW": -1.03, "RPBE": -0.65}}, "rise_from_the_clean_face_eV": {"rev-vdW-DF2": 0.42, "r²SCAN+rVV10": 0.51, "optB88-vdW": 0.23, "RPBE": 0.84, "range": "0.61 eV, 122% of their mean size (0.28 eV without RPBE)", "signs": "agree"}, "in_rev-vdW-DF2": {"bonded": "Si to 1 Co", "bonded_on_the_clean_face": "Si to 2 Co and 2 Si; H to 1 Co", "bonds_to_the_slab_Å": {"Si1–Co(s)": [2.28]}, "own_bonds_Å": {"Si1–H2": 1.51, "Si1–H3": 1.52, "Si1–H4": 1.51}, "bader_charge_e": -0.16, "bader_charges_e": {"Si1": 1.86, "H2": -0.67, "H3": -0.67, "H4": -0.67}, "work_function_eV": {"the_layer_alone": 2.56, "with_it": 2.86}, "wavenumbers_cm-1": "158 196 264 452 524 573 887 966 999 1970 2055 2073", "to_the_nearest_spectators_Å": ["H4–H(l) 2.02", "Si1–H(l) 2.61", "Si1–H(l) 2.76"], "structure_Å": "Si1 0.00 0.00 2.11; H2 1.28 0.54 2.68; H3 0.01 -1.42 2.67; H4 -0.99 0.61 3.06; Co(s) -0.27 0.29 -0.14; H(l) -2.67 1.73 2.99; H(l) -2.17 -1.18 2.97; H(l) 2.12 -1.45 3.14"}, "notes": ["Some of the clean face's values are from a cell of another width."], "run_times": ["a search for a fragment's layers with the learned potential PET-MAD (248 atoms): 10,028 s on 16 vCPUs (AMD EPYC).", "anneals by molecular dynamics, and relaxations with a learned potential, and not DFT (203 atoms): 44 s on one shared H100.", "relaxations with a learned potential, and not DFT, 2 runs (203 to 207 atoms): 2 to 4 s each on one shared H100.", "rev-vdW-DF2 relaxation of a slab in our DFT code, 8 runs (203 to 207 atoms): 278 to 1,125 s each on 16 vCPUs (AMD EPYC, Intel Xeon).", "rev-vdW-DF2 single point on a slab in our DFT code, with a search for lower electronic states, 4 runs (203 to 207 atoms): 195 to 2,764 s each on 16 vCPUs (AMD EPYC, Intel Xeon).", "a search for a fragment's poses with the learned potential PET-MAD (132 atoms): 204 s on 16 vCPUs (AMD EPYC).", "a search for a fragment's poses among spectators with the learned potential PET-MAD (207 atoms): 1,193 s on 16 vCPUs (AMD EPYC).", "r²SCAN+rVV10 single point on a slab in our DFT code, with a search for lower electronic states, 2 runs (203 to 207 atoms): 332 to 494 s each on 16 vCPUs (Intel Xeon).", "optB88-vdW single point on a slab in our DFT code, with a search for lower electronic states, 2 runs (203 to 207 atoms): 55 to 65 s each on 16 vCPUs (AMD EPYC).", "RPBE single point on a slab in our DFT code, with a search for lower electronic states, 2 runs (203 to 207 atoms): 40 to 41 s each on 16 vCPUs (AMD EPYC).", "rev-vdW-DF2 force constants of an adsorbate by finite differences in our DFT code (207 atoms): 888 s on 16 vCPUs (Intel Xeon)."]}